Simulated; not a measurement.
{"formula": "AgSn2", "space_group": "I4/mcm", "property": "Mössbauer parameters", "of": {"nucleus": "119Sn"}, "method": {"name": "r²SCAN", "program": "dft", "known_error": "In our tests its isomer shifts missed 27 measured ones by 0.12 mm/s on average, and its splittings were typically a quarter off, and too large for tin(II)."}, "notes": ["The parameters are for atoms at rest. Velocities are for the γ ray of 23.87 keV. The splitting has the sign of eQVzz, for the excited level's tabulated quadrupole moment Q of −132 mb (Stone, IAEA, INDC(NDS)-0833, 2021).", "The isomer shift is against CaSnO₃ or SnO₂, from the density at the nucleus by a straight line that is fitted to the measured shifts of 27 sites. How well it ranks similar crystals hasn't been tested.", "Spin–orbit coupling is left out, which can move the gradients at and beside Sn. In our tests it moved some heavy elements' by next to nothing, and Bi's in Bi₂Se₃ by over half.", "The remaining notes are on the crystal's structure and ground state.", "r²SCAN puts grey tin, the reference for Sn, about 0.1 eV per atom too far below white tin, the metal (against the real difference in Mehl et al., arXiv:2010.07168). So a metal's formation energy can be about 0.1 eV too high for each Sn atom, as our fit to measured intermetallics also finds, with a wide scatter. That changes its energy above the hull only where elemental Sn is a competing phase."], "caution": "The crystal's structure or ground state is in some doubt; see the notes after the results.", "values": {"sites": {"Sn": {"isomer_shift_mm_per_s": 2.81, "quadrupole_splitting_mm_per_s": -0.3, "Vzz_1e21_V_per_m2": 3.58, "asymmetry": 0.21, "Vzz_axis": "along c"}}}, "structure": {"cell": {"a": 6.981, "c": 5.836}, "sites": [["Ag", "4a", 0, 0, 0.25], ["Sn", "8h", 0.1565, 0.6565, 0]], "relaxed_in": "r²SCAN", "starting_structure": "a calculated one from the Alexandria database"}, "ground_state": {"method": "r²SCAN", "program": "dft", "energy_above_hull_meV_per_atom": 144, "magnetic_order": "none"}, "notes_on_the_results": {"notes": ["At Sn, a coarser mesh of k-points changes the quadrupole splitting by 0.03 mm/s.", "By Löwdin's projections, Sn's valence shell holds 1.72 s and 2.50 p electrons, of which the p orbital along the axis of Vzz holds 0.80 electrons, and the two across it 0.85 each on average. These counts move charge from anions to cations, so they compare only between sites with like neighbours, and to about 0.03 electron. In our tests an imbalance of under 0.2 electron followed the gradient poorly. In a few test crystals an s electron was worth about +3.6 mm/s of shift, and a p electron −0.4.", "The remaining notes are on the crystal's structure and ground state.", "The crystal's relaxation began in space group C2/m with 6 atoms in the primitive cell, and ended within 0.03 Å of the higher symmetry of space group I4/mcm.", "Another structure of this formula, one built by analogy with a form of AuSn₂, in space group Pbca, lies 6 meV per atom below the crystal."]}, "run_times": {"this_property": ["r²SCAN single point with electric field gradients, 2 runs (6 atoms): 13 s (1,215 k-points) and 23 s (14×14×14 k-mesh) on 16 vCPUs (AMD EPYC).", "r²SCAN single point (6 atoms, 9×9×9 k-mesh): 40 s on 4 vCPUs (AMD EPYC).", "Together these used 12 vCPU-minutes."]}}